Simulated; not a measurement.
{"formula": "Pt2InAl", "space_group": "Pmmm", "property": "orbital make-up of the electronic states", "method": {"name": "r²SCAN, with Löwdin's projections of the states", "program": "our DFT code", "known_error": "In our tests on 61 crystals, our DFT code and VASP agreed within 0.05 eV on a centre and 1 point on a share nine times in ten, but another choice of orbitals often changes a share by 10 to 60% of itself, and typically moves a centre by 0.1 eV, or by 0.3 for an early metal's d and 0.7 for a metal's p."}, "notes": ["Our DFT code projects the states on free atoms' orbitals, made orthogonal by Löwdin's method, and our own script averages over energy, so counts and shares are approximate.", "A shell's centre is the mean energy of the middle 80% of its filled states, over all its element's atoms, and its marks are the means around their 10% and 90% points. Its count includes its share of the bonds, so a formally empty shell has one too.", "Energies are from the Fermi level, and states are counted down to −12 eV, or −17 for In 5s, In 5p and Al 3p. A shell may have gaps between its marks, so its centre is a mean and needn't be a level. Weight in a distant band can pull a mark far out, and the centre too.", "Densities of states are of both spins, and are converged to about 5%, except beside narrow peaks and in dips. Those at the Fermi level are averaged over about 0.1 eV, so beside a steep edge they take in its tail.", "The rest of the states lies in shells that aren't named, such as most elements' outer s, or in no orbital, as between the atoms. Most metals' empty p shells aren't projected on, so their neighbours' counts and shares take in part of that weight.", "These states are calculated without spin–orbit coupling, which would split In 5p and Pt 5d."], "values": {"filled_shells": {"Pt 5d": {"electrons_per_atom": 9.1, "centre_eV": -4.11, "lower_mark_eV": -6.4, "upper_mark_eV": -2.2}, "In 5s": {"electrons_per_atom": 1.0, "centre_eV": -7.16, "lower_mark_eV": -10.2, "upper_mark_eV": -2.1}, "In 5p": {"electrons_per_atom": 2.2, "centre_eV": -4.68, "lower_mark_eV": -8.9, "upper_mark_eV": -1.0}, "Al 3p": {"electrons_per_atom": 2.2, "centre_eV": -5.36, "lower_mark_eV": -9.0, "upper_mark_eV": -1.4}}, "states_at_the_fermi_level_per_eV_per_atom": 0.26, "mean_states_per_eV_per_atom_in_ranges_from_the_fermi_level": {"−1.5 to 0 eV": 0.28, "−0.3 to 0 eV": 0.22, "0 to 0.3 eV": 0.35, "0 to 1.5 eV": 0.31}, "shares_at_the_fermi_level_percent": {"Pt 5d": 38, "In 5p": 23, "Al 3p": 15, "In 5s": 6, "the rest": 18}, "states_at_the_fermi_level_per_eV_per_atom_of_its_element": {"Pt 5d": 0.2, "In 5s": 0.057, "In 5p": 0.24, "Al 3p": 0.16}}, "structure": {"cell": {"a": 2.868, "b": 3.253, "c": 6.9}, "sites": [["Pt", "2q", 0, 0, 0.2871], ["In", "1f", 0.5, 0.5, 0], ["Al", "1h", 0.5, 0.5, 0.5]], "relaxed_in": "r²SCAN", "starting_structure": "a calculated one from the Alexandria database"}, "ground_state": {"method": "r²SCAN", "program": "our DFT code", "energy_above_hull_meV_per_atom": 101, "magnetic_order": "none"}, "notes_on_the_results": {"notes": ["Within 1.5 eV of the Fermi level the density of states, per eV and atom and averaged over about 0.1 eV, is highest (0.45) at the lower end of that range. Within 1.5 eV of the Fermi level it is lowest (0.21) at −0.25 eV.", "The remaining notes are on the crystal's structure and ground state.", "The crystal's relaxation began in space group P2/m with 4 atoms in the primitive cell, and ended within 0.03 Å of the higher symmetry of space group Pmmm."]}, "run_times": {"this_property": ["Our DFT code, r²SCAN single point with density of states (4 atoms, 660 k-points, 4,600-point k-mesh for the density of states): 41 s on 4 vCPUs (Intel Xeon)."]}}